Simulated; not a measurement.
{"formula": "V6CoAl", "space_group": "Pm-3", "property": "electric field gradients and quadrupole couplings", "method": {"name": "r²SCAN", "program": "dft", "known_error": "In our tests on 74 crystals, 83 quadrupole couplings of various elements lay typically 10% from the measured ones, and within 25% four times in five, though small ones can be far off."}, "notes": ["The gradients are for atoms at rest. Vzz is the tensor's principal value of largest size. A coupling is the size of eQVzz/h, for the isotope's tabulated quadrupole moment Q (Stone, IAEA, INDC(NDS)-0833, 2021).", "The remaining notes are on the crystal's structure and ground state.", "r²SCAN puts the magnetic metals Cr, Fe and Co too low in energy beside many of their compounds, so one that has been made can seem unstable, most of all where that element is among its competing phases."], "structure": {"cell": {"a": 4.691}, "sites": [["V", "6f", 0.2432, 0, 0.5], ["Co", "1a", 0, 0, 0], ["Al", "1b", 0.5, 0.5, 0.5]], "relaxed_in": "r²SCAN", "starting_structure": "a calculated one from the Open Quantum Materials Database"}, "values": {"sites": {"V": {"Vzz_1e21_V_per_m2": 3.47, "asymmetry": 0.46, "Vzz_axis": "along ⟨100⟩ (towards a neighbouring V)", "isotope": "51V", "quadrupole_coupling_size_MHz": 4.36, "highest_NQR_line_MHz": 0.915}, "Co": {"Vzz_1e21_V_per_m2": 0.0}, "Al": {"Vzz_1e21_V_per_m2": 0.0}}}, "ground_state": {"method": "r²SCAN", "program": "dft", "energy_above_hull_meV_per_atom": 62, "magnetic_order": "none"}, "notes_on_the_results": {"notes": ["By Löwdin's projections, V's d orbitals hold 4.04 electrons, and dxy + dx²−y² − (dxz + dyz)/2 − dz² is −0.28, with z along the axis of Vzz. These counts move charge from anions to cations, so they compare only between sites with like neighbours, and to about 0.03 electron. A positive imbalance makes Vzz more positive, but uneven p orbitals, which aren't counted, often outweigh it."]}, "run_times": {"this_property": ["r²SCAN single point with electric field gradients (8 atoms, 4,000 k-points): 10 s on 16 vCPUs (AMD EPYC).", "r²SCAN single point with electric field gradients (8 atoms, 2,000 k-points): 22 s on 4 vCPUs (AMD EPYC).", "r²SCAN single point (8 atoms, 864 k-points): 14 s on 4 vCPUs (AMD EPYC).", "Together these used 5.1 vCPU-minutes."]}}